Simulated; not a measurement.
{"formula": "CaY3Au4", "space_group": "R-3m", "property": "Bader charges", "method": {"name": "r²SCAN, with Bader's analysis of the density", "program": "our DFT code", "known_error": "In our tests on over 100 crystals, our DFT code's and VASP's mean charges of an element differed by 0.01 e in the median, and by about 0.3 e at most, in perchlorates, where our DFT code's match a calculation with all the electrons."}, "notes": ["Sites are numbered by element in the order of the structure's list, and are given only where an element's atoms differ by 0.05 e or more.", "A Bader charge is not an oxidation state: in a salt it's usually smaller, and in an alloy it also counts how the atoms share the space.", "Our own script averages the atoms' charges, and gives any maximum of the density on a bond between two like atoms of a non-metal or metalloid to those atoms.", "Electrons between the atoms, as in an electride, count as an atom's unless the density has a maximum there.", "The values leave out spin–orbit coupling."], "structure": {"cell": {"a": 5.067, "c": 24.91}, "sites": [["Ca", "3a", 0, 0, 0], ["Y", "3b", 0, 0, 0.5], ["Y", "6c", 0, 0, 0.2523], ["Au", "6c", 0, 0, 0.1302], ["Au", "6c", 0, 0, 0.3785]], "relaxed_in": "r²SCAN", "starting_structure": "a calculated one from the Alexandria database"}, "values": {"mean_charges_e": {"Ca": 1.37, "Y": 1.74, "Au": -1.65}, "charges_of_unlike_sites_e": {"Au1": -1.61, "Au2": -1.69}, "mean_basin_volumes_Å3": {"Ca": 13.5, "Y": 15.6, "Au": 31.1}}, "ground_state": {"method": "r²SCAN", "program": "our DFT code", "energy_above_hull_meV_per_atom": 35, "magnetic_order": "none"}, "run_times": {"this_property": ["Our DFT code, r²SCAN single point with Bader charges (8 atoms, 500 k-points): 19 s on 4 vCPUs (AMD EPYC)."]}}